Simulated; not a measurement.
{"formula": "Ca2Au4Zn3Sn", "space_group": "P-4m2", "property": "Mössbauer parameters", "of": {"nucleus": "119Sn"}, "method": {"name": "r²SCAN", "program": "dft", "known_error": "In our tests its isomer shifts missed 27 measured ones by 0.12 mm/s on average, and its splittings were typically a quarter off, and too large for tin(II)."}, "notes": ["The parameters are for atoms at rest. Velocities are for the γ ray of 23.87 keV. The splitting has the sign of eQVzz, for the excited level's tabulated quadrupole moment Q of −132 mb (Stone, IAEA, INDC(NDS)-0833, 2021).", "The isomer shift is against CaSnO₃ or SnO₂, from the density at the nucleus by a straight line that is fitted to the measured shifts of 27 sites. How well it ranks similar crystals hasn't been tested.", "Spin–orbit coupling is left out, which can move the gradients at and beside Au and Sn. In our tests it moved some heavy elements' by next to nothing, and Bi's in Bi₂Se₃ by over half."], "structure": {"cell": {"a": 4.359, "c": 11.009}, "sites": [["Ca", "2g", 0, 0.5, 0.2425], ["Au", "1a", 0, 0, 0], ["Au", "1b", 0.5, 0.5, 0], ["Au", "2g", 0, 0.5, 0.6492], ["Zn", "1c", 0.5, 0.5, 0.5], ["Zn", "2g", 0, 0.5, 0.8746], ["Sn", "1d", 0, 0, 0.5]], "relaxed_in": "r²SCAN", "starting_structure": "a calculated one from the Alexandria database"}, "values": {"sites": {"Sn": {"isomer_shift_mm_per_s": 1.85, "quadrupole_splitting_mm_per_s": 0.55, "Vzz_1e21_V_per_m2": -6.59, "asymmetry": 0, "Vzz_axis": "along c"}}}, "ground_state": {"method": "r²SCAN", "program": "dft", "energy_above_hull_meV_per_atom": 49, "magnetic_order": "none"}, "notes_on_the_results": {"notes": ["By Löwdin's projections, Sn's valence shell holds 1.62 s and 3.41 p electrons, of which the p orbital along the axis of Vzz holds 1.15 electrons, and the two across it 1.13 each on average. These counts move charge from anions to cations, so they compare only between sites with like neighbours, and to about 0.03 electron. In our tests an imbalance of under 0.2 electron followed the gradient poorly. In a few test crystals an s electron was worth about +3.6 mm/s of shift, and a p electron −0.4."]}, "run_times": {"this_property": ["r²SCAN single point with electric field gradients, 2 runs (10 atoms): 14 s (968 k-points) and 30 s (1,960 k-points) on 16 vCPUs (AMD EPYC).", "r²SCAN single point (10 atoms, 432 k-points): 40 s on 4 vCPUs (AMD EPYC).", "Together these used 14 vCPU-minutes."]}}